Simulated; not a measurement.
{"formula": "CuNiPt2O6", "space_group": "Cmmm", "property": "magnetic ground state among collinear orders", "method": {"name": "r²SCAN+U (U = 2.4 eV on Ni)", "program": "dft", "known_error": "On oxides and halides with a U in our tests, it told rightly whether a magnet has a net moment or is an antiferromagnet in 158 of 184, missed measured ordered moments by 0.3 μB on average, and gave an order to 10 of 11 that really have none. Its competing phases and elements may have used any of our builds. Put on one zero, their energies agreed within 0.13 meV per atom in nine of ten, but about one magnetic run in fifty ended in another state."}, "notes": ["The moments are spins alone, and a site's is that within a sphere whose radius is about 0.4 of its atom's shortest bond.", "A label such as O1 counts that element's sites, in the structure's order.", "The values with spin–orbit coupling rest on a further run, with no atom moved and the spins started along c. All the others leave it out.", "r²SCAN binds monovalent Cu in oxides too weakly against divalent Cu and the metal, by about 0.1 eV for each Cu atom in our test against measurement. So it makes Cu₂O unstable against CuO and Cu, though the real one is stable."], "caution": "Some of these results are doubtful; see the notes after them.", "values": {"magnetic_order": "antiferromagnetic", "kind_of_order_is_decided_in_this_method": true, "net_moment_μB_per_formula_unit": 0.0, "site_moments_μB": {"Cu": [0.67, -0.67], "O1": [0.14, -0.14]}, "with_spin_orbit": {"sizes_of_spin_moments_μB": {"Cu": 0.66}}, "without_it_on_the_same_k_points": {"sizes_of_spin_moments_μB": {"Cu": 0.67}}, "list_of_orders": [{"order": "the ground state's order (spins opposed in none of the Cu–Cu pairs at 3.11 Å and half at 5.98 Å)", "energy_meV_per_magnetic_atom": -5.4}, {"order": "parallel spins", "energy_meV_per_magnetic_atom": 0}, {"order": "no moments", "energy_meV_per_magnetic_atom": 220}, {"order": "spins opposed in all of the Cu–Cu pairs at 3.11 Å, none of the Cu–Ni pairs at 3.48 Å and all of the Cu–Cu pairs at 5.98 Å (1.5 μB on Ni)", "energy_meV_per_magnetic_atom": 890}, {"order": "Cu opposed to Ni (spins opposed in none of the Cu–Cu pairs at 3.11 Å, all of the Cu–Ni pairs at 3.48 Å and none of the Cu–Cu pairs at 5.98 Å) (1.5 μB on Ni)", "energy_meV_per_magnetic_atom": 920}]}, "structure": {"cell": {"a": 6.961, "b": 9.735, "c": 3.11}, "sites": [["Cu", "2a", 0, 0, 0], ["Ni", "2b", 0.5, 0, 0], ["Pt", "4f", 0.25, 0.25, 0.5], ["O", "4j", 0, 0.1416, 0.5], ["O", "8p", 0.194, 0.3733, 0]], "relaxed_in": "r²SCAN+U (U = 2.4 eV on Ni)", "starting_structure": "a calculated one from the Open Quantum Materials Database"}, "ground_state": {"method": "r²SCAN+U", "program": "dft", "energy_above_hull_meV_per_atom": 46}, "notes_on_the_results": {"notes": ["By their coarse meshes of k-points, the list's energies can be several meV off.", "In a separate calculation of its elastic constants at 0 K, a strain lowered the structure's energy, so it came out mechanically unstable. These values are for it undistorted.", "Spins are parallel out to 3.11 Å, and opposed in half of the Cu–Cu pairs at 5.98 Å and in none at 6.22 Å. The spins form alternating (110) layers, 5.7 Å apart.", "This is the lowest state found from 22 collinear starts. The list's distances and energies, per Cu, are from rougher runs with fewer k-points, on the structure relaxed from parallel spins. With the full k-points, and relaxed only where that promised a gain, this state lies 5.5 meV per Cu below parallel spins. Relaxing this order promised next to no gain, so its structure is the one to which the parallel start relaxed. The list leaves out further states, from +893 up.", "The crystal has moments on Cu, which has no U, and in our tests on such compounds so narrow a gap in r²SCAN+U was typically a seventh of HSE06's."]}}